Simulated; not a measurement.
{"formula": "CaC2", "space_group": "I4/mmm", "property": "relaxed structure and ground state", "method": {"name": "HSEsol", "program": "dft", "in_general": "The crystal is relaxed with density functional theory in a plane-wave PAW code, using HSEsol, a hybrid of PBEsol with a quarter of exact exchange at short range, with spin. DFT starts from a learned potential's guess (PET-MAD or PET-OMat) where that lies near the starting structure, and from the starting structure too where the guess goes far. A few collinear magnetic orders are tried wherever a moment survives, and the relaxation keeps the starting symmetry unless such an order lowers it. All this is at 0 K, for perfectly ordered crystals, without zero-point energy, spin–orbit coupling, a Hubbard U or long-range dispersion forces. Here r²SCAN relaxes each crystal first and searches its magnetic orders. HSEsol then relaxes it again on a coarser k-mesh, and its energy is corrected to the usual mesh by the change that r²SCAN shows between the two. In HSE06, where we tested it, that leaves an error of about 2 meV per atom in an insulator, and up to 20 in a metal. Where both functionals give a crystal no moments and a gap of over 0.15 eV, and r²SCAN shows that the coarser mesh displaces its structure, that is corrected in the same way.", "caveats": ["HSEsol keeps HSE06's screening length, which HSE06's authors chose partly by its agreement with 13 solids' measured band gaps, and this crystal may have been among them."]}, "structure": {"cell": {"a": 3.832, "c": 6.344}, "sites": [["Ca", "2a", 0, 0, 0], ["C", "4e", 0, 0, 0.4017]], "relaxed_in": "HSEsol", "starting_structure": "a calculated one from the Materials Project", "before_relaxation": {"space_group": "I4/mmm", "cell": {"a": 3.869, "c": 6.404}, "sites": [["Ca", "2a", 0, 0, 0], ["C", "4e", 0, 0, 0.4021]]}}, "values": {"volume_Å3_per_atom": 15.53, "density_g_per_cm3": 2.29, "formation_energy_eV_per_atom": 0.017, "band_gap_eV": 2.43, "least_direct_gap_eV": 3.63, "magnetic_order": "none"}, "notes_on_the_results": {"notes": ["Relaxed CaC₂: space group I4/mmm, 3 atoms in the primitive cell, 15.53 Å³ per atom, 2.29 g/cm³", "Neighbours: Ca has 10 C (2 at 2.55 and 8 at 2.78 Å). C has 1 C at 1.25 Å and 5 Ca (1 at 2.55 and 4 at 2.78 Å). The shortest Ca–Ca distance is 3.83 Å.", "Formation energy: 0.017 eV per atom, from fcc Ca (space group Fm-3m) and graphite (space group P6_3/mmc).", "Magnetism: no moments.", "r²SCAN had relaxed the crystal to 15.93 Å³ per atom.", "Band gap (HSEsol): 2.43 eV, indirect, from the zone-boundary point k = (0, 0, 1) to the zone-boundary point k = (0.5, 0.5, 0). The least direct gap is 3.63 eV, at the zone-boundary point k = (0.5, 0.5, 0). On this structure r²SCAN's gap is 1.58 eV, and its least direct gap is 2.67 eV. Here k is in the reciprocal axes of the conventional cell."]}, "run_times": {"this_calculation": ["r²SCAN single point, 4 runs (3 atoms): from 3 s to 6 s (both of those: 800 k-points) on 4 vCPUs, summing to 18 s.", "r²SCAN relaxation (3 atoms, 200 k-points, 6 steps): 5 s on 4 vCPUs (AMD EPYC).", "HSEsol relaxation (3 atoms, 5×5×5 k-mesh, 5 steps): 13 s on 16 vCPUs (Intel Xeon).", "r²SCAN single point with band energies, 2 runs (3 atoms, 200 k-points): 3 s (bands at 7 k-points) and 4 s (bands at 114 k-points) on 4 vCPUs.", "HSEsol single point with band energies (3 atoms, 6×6×6 k-mesh, bands at 2 k-points): 5 s on 16 vCPUs (Intel Xeon).", "Together these used 6.8 vCPU-minutes."]}}